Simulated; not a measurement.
{"formula": "Zr3NiRu2Ga3", "space_group": "P-62m", "property": "electron–phonon coupling and superconductivity", "method": {"name": "An attempt at harmonic phonons and their coupling to the electrons by linear response in r²SCAN, without spin–orbit coupling", "program": "dft", "known_error": "In our tests, several metals that have been made had an imaginary phonon in PBEsol, and of the 48 that didn't, three had one in r²SCAN."}, "values": {"electron_phonon_coupling_lambda": null, "superconducting_temperature_K": null}, "structure": {"cell": {"a": 7.136, "c": 3.352}, "sites": [["Zr", "3f", 0.3992, 0, 0], ["Ni", "1a", 0, 0, 0], ["Ru", "2d", "1/3", "2/3", 0.5], ["Ga", "3g", 0.7448, 0, 0.5]], "relaxed_in": "r²SCAN", "starting_structure": "a calculated one from the Open Quantum Materials Database"}, "ground_state": {"method": "r²SCAN", "program": "dft", "energy_above_hull_meV_per_atom": 35, "magnetic_order": "none"}, "notes_on_the_results": {"notes": ["No value is given. In r²SCAN it has an imaginary harmonic phonon, of 2.6i meV at q = (0.5, 0, 0.5) in the reciprocal axes of the cell that is given. The crystal may distort, or be held by its atoms' own motion, or the functional may be wrong. A mode this small can also come from too few k-points. In that phonon, Ni has 56% of the atoms' mean square displacement and Ga 42%. That displacement is 57% along c and 43% in the plane of a and b. Of the mean square motion between Ni and its nearest neighbours (Ga), 8% is along the bonds and the rest across them."]}, "run_times": {"this_property": ["r²SCAN single point, 2 runs (9 atoms): 13 s (112 k-points) and 29 s (735 k-points) on 4 vCPUs (Intel Xeon).", "r²SCAN relaxation (9 atoms, 297 k-points, 4 steps): 40 s on 4 vCPUs (Intel Xeon).", "r²SCAN DFPT electron–phonon coupling with its ground state, Boltzmann resistivity and Eliashberg equations, stopped early after an imaginary phonon (9 atoms, 128 k-points, 16-point q-mesh): 2.3 min on 60 vCPUs (Intel Xeon).", "Together these used 2.4 vCPU-hours."]}}